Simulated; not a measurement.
{"formula": "Cs2LiCo(CN)6", "space_group": "Fm-3m", "property": "orbital make-up of the electronic states", "method": {"name": "r²SCAN, with Löwdin's projections of the states", "program": "our DFT code", "known_error": "In our tests on 61 crystals, our DFT code and VASP agreed within 0.05 eV on a centre and 1 point on a share nine times in ten, but another choice of orbitals often changes a share by 10 to 60% of itself, and typically moves a centre by 0.1 eV, or by 0.3 for an early metal's d and 0.7 for a metal's p."}, "notes": ["Our DFT code projects the states on free atoms' orbitals, made orthogonal by Löwdin's method, and our own script averages over energy, so counts and shares are approximate.", "A shell's centre is the mean energy of the middle 80% of its filled states, over all its element's atoms, and its marks are the means around their 10% and 90% points. Its count includes its share of the bonds, so a formally empty shell has one too.", "What a shell has below the lowest energy that is counted, as in the 2s bands of N, O and F, is left out, so its count can be short.", "Energies are from the valence-band top, and states are counted down to −12 eV, or −17 for Cs 5p. A shell may have gaps between its marks, so its centre is a mean and needn't be a level. Weight in a distant band can pull a mark far out, and the centre too.", "The shares of the highest filled and the lowest empty state are means over any states that are degenerate with them. Those within 0.3 eV can differ, since a flatter band nearby can outweigh that state.", "The empty d shell of Cs isn't projected on, so the other atoms' shares take in part of that weight.", "These states are calculated without spin–orbit coupling, which would split Cs 5p.", "The remaining notes are on the crystal's structure and ground state.", "The gap in r²SCAN is typically 20 to 30% too narrow, by our tests.", "r²SCAN puts the magnetic metals Cr, Fe and Co too low in energy beside many of their compounds, so this crystal's energy above the hull may be too high."], "caution": "Some of these results are doubtful; see the notes after them.", "structure": {"cell": {"a": 10.463}, "sites": [["Cs", "8c", 0.25, 0.25, 0.25], ["Li", "4a", 0, 0, 0], ["Co", "4b", 0.5, 0.5, 0.5], ["C", "24e", 0.3213, 0, 0], ["N", "24e", 0.2103, 0, 0]], "relaxed_in": "r²SCAN", "starting_structure": "a calculated one from the Materials Project"}, "values": {"filled_shells": {"Cs 5p": {"electrons_per_atom": 6.0, "centre_eV": -6.36, "lower_mark_eV": -6.4, "upper_mark_eV": -6.1}, "Co 3d": {"electrons_per_atom": 7.6, "centre_eV": -1.59, "lower_mark_eV": -5.0, "upper_mark_eV": -0.1}, "C 2p": {"electrons_per_atom": 2.6, "centre_eV": -2.78, "lower_mark_eV": -5.9, "upper_mark_eV": -1.1}, "N 2p": {"electrons_per_atom": 3.6, "centre_eV": -1.97, "lower_mark_eV": -4.0, "upper_mark_eV": -0.6}}, "shares_within_0.3_eV_of_the_valence_band_top_percent": {"Co 3d": 69, "N 2p": 27, "C 2p": 3, "the rest": 1}, "shares_within_0.3_eV_of_the_conduction_band_bottom_percent": {"Co 3d": 43, "C 2p": 11, "N 2p": 4, "the rest": 41}, "shares_of_the_highest_filled_state_percent": {"Co 3d": 68, "N 2p": 27, "C 2p": 5, "the rest": 1}, "shares_of_the_lowest_empty_state_percent": {"Co 3d": 43, "C 2p": 11, "N 2p": 3, "the rest": 43}}, "ground_state": {"method": "r²SCAN", "program": "our DFT code", "energy_above_hull_meV_per_atom": 49, "magnetic_order": "none"}, "notes_on_the_results": {"notes": ["The highest energy at which Cs 5p holds most of the states is −6.22 eV, and the next band begins 0.75 eV above that.", "The rest of the states lies in shells that aren't named, such as most elements' outer s, or in no orbital, as between the atoms. At the conduction-band bottom it is so large that the named shells are a poor description. Most metals' empty p shells aren't projected on, so their neighbours' counts and shares take in part of that weight."]}, "run_times": {"this_property": ["Our DFT code, r²SCAN single point with density of states (16 atoms, 4×4×4 k-mesh, 9×9×9 k-mesh for the density of states): 11 s on 16 vCPUs (AMD EPYC)."]}}